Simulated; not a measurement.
{"formula": "Ca2MgPt2Ge3", "space_group": "Cm", "property": "electric field gradients and quadrupole couplings", "method": {"name": "r²SCAN", "program": "dft", "known_error": "These runs use's own PAW data, which differ from the ground state's."}, "notes": ["The gradients are for atoms at rest. Vzz is the tensor's principal value of largest size. A coupling is the size of eQVzz/h, for the isotope's tabulated quadrupole moment Q (Stone, IAEA, INDC(NDS)-0833, 2021). A site's number counts its element's sites in the structure's order.", "Spin–orbit coupling is left out, which can move the gradients at and beside Pt. In our tests it moved some heavy elements' by next to nothing, and Bi's in Bi₂Se₃ by over half."], "caution": "Some of these results are doubtful; see the notes after them.", "values": {"sites": {"Ca1": {"Vzz_1e21_V_per_m2": 2.69, "asymmetry": 0.8, "isotope": "43Ca", "quadrupole_coupling_size_MHz": 2.66, "highest_NQR_line_MHz": 0.53}, "Ca2": {"Vzz_1e21_V_per_m2": -2.96, "asymmetry": 0.71, "isotope": "43Ca", "quadrupole_coupling_size_MHz": 2.92, "highest_NQR_line_MHz": 0.593}, "Mg": {"Vzz_1e21_V_per_m2": 1.73, "asymmetry": 0.52, "isotope": "25Mg", "quadrupole_coupling_size_MHz": 8.34, "highest_NQR_line_MHz": 2.39}, "Pt1": {"Vzz_1e21_V_per_m2": 7.84, "asymmetry": 0.7, "Vzz_axis": "at 60° to its shortest bond (to Ge)"}, "Pt2": {"Vzz_1e21_V_per_m2": 10.9, "asymmetry": 0.74, "Vzz_axis": "towards a neighbouring Ge"}, "Ge1": {"Vzz_1e21_V_per_m2": 10.8, "asymmetry": 0.06, "isotope": "73Ge", "quadrupole_coupling_size_MHz": 51.0, "highest_NQR_line_MHz": 8.5}, "Ge2": {"Vzz_1e21_V_per_m2": -8.13, "asymmetry": 0.97, "isotope": "73Ge", "quadrupole_coupling_size_MHz": 38.5, "highest_NQR_line_MHz": 5.9}, "Ge3": {"Vzz_1e21_V_per_m2": 2.74, "asymmetry": 0.11, "isotope": "73Ge", "quadrupole_coupling_size_MHz": 13.0, "highest_NQR_line_MHz": 2.17}}}, "structure": {"cell": {"a": 10.426, "b": 4.295, "c": 6.946, "beta": 92.25}, "sites": [["Ca", "2a", 0, 0, 0], ["Ca", "2a", 0.1521, 0, 0.5175], ["Mg", "2a", 0.4255, 0, 0.317], ["Pt", "2a", 0.2797, 0, 0.9941], ["Pt", "2a", 0.8689, 0, 0.5347], ["Ge", "2a", 0.4406, 0, 0.7128], ["Ge", "2a", 0.707, 0, 0.8174], ["Ge", "2a", 0.7236, 0, 0.2148]], "relaxed_in": "r²SCAN", "starting_structure": "a calculated one from the Open Quantum Materials Database"}, "ground_state": {"method": "r²SCAN", "program": "dft", "energy_above_hull_meV_per_atom": 70, "magnetic_order": "none"}, "notes_on_the_results": {"notes": ["By Löwdin's projections in the DFT code, Pt1's d orbitals hold 9.03 electrons, and dxy + dx²−y² − (dxz + dyz)/2 − dz² is +0.03, with z along the axis of Vzz; Pt2's d orbitals hold 9.10 electrons, and dxy + dx²−y² − (dxz + dyz)/2 − dz² is 0.00, with z along the axis of Vzz. These counts move charge from anions to cations, so they compare only between sites with like neighbours, and to about 0.03 electron. A positive imbalance makes Vzz more positive, but uneven p orbitals, which aren't counted, often outweigh it.", "The gradient at Pt1 and Pt2 is what is left of large parts that cancel.", "At Ca1, Ca2, Mg, Ge1, Ge2 and Ge3, a coarser mesh of k-points may change the gradient by up to a quarter, or by 0.04 × 10²¹ V/m² where it is small.", "We haven't compared a gradient at Pt1 and Pt2 with measurement, so the known error doesn't cover it.", "Where the asymmetry is near 1, Vzz's sign and axis say little."]}, "run_times": {"this_property": ["r²SCAN single point with electric field gradients (8 atoms, 2,560 k-points): 87 s on 16 vCPUs (Intel Xeon).", "r²SCAN single point with electric field gradients on a coarser k-mesh as a check (8 atoms, 1,296 k-points): 3.0 min on 4 vCPUs (Intel Xeon).", "r²SCAN single point (8 atoms, 576 k-points): 21 s on 16 vCPUs (AMD EPYC).", "Together these used 41 vCPU-minutes."]}}